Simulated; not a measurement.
{"series": "A molecule breaks one of a surface atom's bonds (the etchant: CH₃F; the proton's relay: none; the atom's end groups: F₃; the atom's bonds to the solid: 1; the earlier steps: 2 × HF; the kind of bond: one to the solid)", "what_changes": "the surface and its site", "about": "These values are gathered from the members' own records, and the series may have further members that aren't given here. A pair of members is compared in the methods that have both. The methods disagree on it if two put it in opposite orders, each by more than any stated margin, and it's otherwise too close to tell if one is within that margin. Signs are counted likewise. A percentage is null where the mean size is within the margin. Agreement between methods doesn't show that they're right.", "quantities": [{"quantity": "the barrier from the lowest earlier minimum on the surface to the saddle, in eV", "methods_and_checks": [{"for": ["amorphous SiO₂ with 4.1 F per nm²; site 1; (*O)SiF₃; bond to *O (a back bond)", "amorphous SiO₂ with 4.1 OH per nm²; site 1; (*O)SiF₃; bond to *O (a back bond)", "α-cristobalite SiO₂(101) with 4.9 single silanols per nm²; site 1; (*O)SiF₃; bond to *O (a back bond)", "β-Si₃N₄(0001) with 6.0 F and 6.0 NH per nm²; site 1; (*N)SiF₃; bond to *N (a back bond)", "β-Si₃N₄(0001) with 6.0 NH₂ and 6.0 NH per nm²; site 1; (*N)SiF₃; bond to *N (a back bond)"], "about": "Plane-wave PAW DFT on slabs in VASP 6.6.1, with no zero-point terms. A learned potential proposed the structures, r²SCAN+rVV10 converged them, and any other method is a single point on those. Where 17 saddles from the same search were set against experiments, mostly for small molecules on silicon and metals, r²SCAN+rVV10's energy from the gas was off by 0.38 eV on average (70% of their mean size), and too low in 16. Against seven measured activation energies of eliminations from silanes, halodisilanes and germanes in the gas, r²SCAN+rVV10 with zero-point terms was off by 0.18 eV on average (8%), and missed our mark on the changes between like reactions (0.28 eV off, or about 100% of their mean size). On those molecules ωB97M-V (7%) and CCSD(T) (5%) met our marks. The highest step of one atom's removal didn't predict the measured activation energies of eight whole etches of Si and SiO₂, and missed our mark. Three of those, all by halogens or their atoms, had a stage for which no path to a stable product was found, and the other five were off by 0.8 eV on average (about 80%). These checks, and any counts of repeated searches, are from calculations in our DFT code, another code. The quickest 26 of 28 steps that were searched afresh in both codes had the same sort of outcome, though in one a search found only a part of the path. Their r²SCAN+rVV10 barriers and other energies differed by a mean 0.018 eV (under 2%), and by at most 0.05 eV but for two reaction energies (0.13 and 0.28 eV), whose searches probably found different products. The other 2 weren't compared. RPBE has no dispersion term, so can put a state that dispersion binds, as it does a large adsorbed molecule, far too high. The methods' agreement is therefore also counted without it. A value “on a cluster” is a hybrid's on the slab, corrected to the named method on a cluster that is cut from it, and so isn't independent of that hybrid's."}, {"for": ["amorphous Si₃N₄ with 4.3 F and 4.3 NH per nm²; site 1; (*N)SiF₃; bond to *N (a back bond)"], "about": "Plane-wave PAW DFT on slabs in VASP 6.6.1, with no zero-point terms. A learned potential proposed the structures, r²SCAN+rVV10 converged them, and any other method is a single point on those. Where 17 saddles from the same search were set against experiments, mostly for small molecules on silicon and metals, r²SCAN+rVV10's energy from the gas was off by 0.38 eV on average (70% of their mean size), and too low in 16. Against seven measured activation energies of eliminations from silanes, halodisilanes and germanes in the gas, r²SCAN+rVV10 with zero-point terms was off by 0.18 eV on average (8%), and missed our mark on the changes between like reactions (0.28 eV off, or about 100% of their mean size). On those molecules ωB97M-V (7%) and CCSD(T) (5%) met our marks. The highest step of one atom's removal didn't predict the measured activation energies of eight whole etches of Si and SiO₂, and missed our mark. Three of those, all by halogens or their atoms, had a stage for which no path to a stable product was found, and the other five were off by 0.8 eV on average (about 80%). These checks, and any counts of repeated searches, are from calculations in our DFT code, another code. The quickest 26 of 28 steps that were searched afresh in both codes had the same sort of outcome, though in one a search found only a part of the path. Their r²SCAN+rVV10 barriers and other energies differed by a mean 0.018 eV (under 2%), and by at most 0.05 eV but for two reaction energies (0.13 and 0.28 eV), whose searches probably found different products. The other 2 weren't compared. RPBE has no dispersion term, so can put a state that dispersion binds, as it does a large adsorbed molecule, far too high. The methods' agreement is therefore also counted without it."}], "members": [{"member": "amorphous SiO₂ with 4.1 F per nm²; site 1; (*O)SiF₃; bond to *O (a back bond)", "note": "Its own record lists a doubt.", "r²SCAN+rVV10": 2.69, "CCSD(T) on a cluster": 3.1, "HSE06-D3(BJ)": 3.05, "rev-vdW-DF2": 2.74, "RPBE": 3.6, "ωB97M-V on a cluster": 2.92}, {"member": "amorphous SiO₂ with 4.1 OH per nm²; site 1; (*O)SiF₃; bond to *O (a back bond)", "note": "Its own record lists a doubt.", "r²SCAN+rVV10": 2.19, "CCSD(T) on a cluster": 2.46, "HSE06-D3(BJ)": 2.39, "rev-vdW-DF2": 2.08, "RPBE": 2.31, "ωB97M-V on a cluster": 2.3}, {"member": "amorphous Si₃N₄ with 4.3 F and 4.3 NH per nm²; site 1; (*N)SiF₃; bond to *N (a back bond)", "note": "Its own record lists a doubt.", "r²SCAN+rVV10": 2.67, "HSE06-D3(BJ)": 2.97, "rev-vdW-DF2": 2.58, "RPBE": 2.96}, {"member": "α-cristobalite SiO₂(101) with 4.9 single silanols per nm²; site 1; (*O)SiF₃; bond to *O (a back bond)", "note": "Its own record lists a doubt. Its path starts after some of the surface's atoms have changed their bonds, whose barrier wasn't calculated.", "r²SCAN+rVV10": 2.48, "CCSD(T) on a cluster": 2.85, "HSE06-D3(BJ)": 2.82, "rev-vdW-DF2": 2.49, "RPBE": 3.44, "ωB97M-V on a cluster": 2.66}, {"member": "β-Si₃N₄(0001) with 6.0 F and 6.0 NH per nm²; site 1; (*N)SiF₃; bond to *N (a back bond)", "note": "Its own record lists a doubt.", "r²SCAN+rVV10": 3.11, "CCSD(T) on a cluster": 3.47, "HSE06-D3(BJ)": 3.44, "rev-vdW-DF2": 2.95, "RPBE": 3.26, "ωB97M-V on a cluster": 3.4}, {"member": "β-Si₃N₄(0001) with 6.0 NH₂ and 6.0 NH per nm²; site 1; (*N)SiF₃; bond to *N (a back bond)", "note": "Its own record lists a doubt. It counts from a form of the surface 0.13 eV below the prepared one.", "r²SCAN+rVV10": 2.81, "CCSD(T) on a cluster": 3.17, "HSE06-D3(BJ)": 3.18, "rev-vdW-DF2": 2.67, "RPBE": 3.19, "ωB97M-V on a cluster": 3.14}], "agreement": {"margin": 0.03, "all methods but CCSD(T) on a cluster and RPBE and ωB97M-V on a cluster": {"on_each_member's_sign": {"agree": 6, "disagree": 0}, "on_each_pair's_order": {"agree": 13, "disagree": 1, "too_close_to_tell": 1}}, "all methods": {"on_each_member's_sign": {"agree": 6, "disagree": 0}, "on_each_pair's_order": {"agree": 9, "disagree": 5, "too_close_to_tell": 1}}, "HSE06-D3(BJ) against r²SCAN+rVV10": {"on_each_member's_sign": {"agree": 6, "disagree": 0}, "on_each_pair's_order": {"agree": 14, "disagree": 0, "too_close_to_tell": 1}, "mean_difference": 0.317, "mean_absolute_difference_as_percent_of_the_mean_size": 11.9, "mean_absolute_difference_in_changes_between_members_as_percent_of_their_mean_size": 18.5}, "rev-vdW-DF2 against r²SCAN+rVV10": {"on_each_member's_sign": {"agree": 6, "disagree": 0}, "on_each_pair's_order": {"agree": 13, "disagree": 1, "too_close_to_tell": 1}, "mean_difference": -0.0733, "mean_absolute_difference_as_percent_of_the_mean_size": 3.5, "mean_absolute_difference_in_changes_between_members_as_percent_of_their_mean_size": 27.1}, "RPBE against r²SCAN+rVV10": {"on_each_member's_sign": {"agree": 6, "disagree": 0}, "on_each_pair's_order": {"agree": 9, "disagree": 5, "too_close_to_tell": 1}, "mean_difference": 0.468, "mean_absolute_difference_as_percent_of_the_mean_size": 17.6, "mean_absolute_difference_in_changes_between_members_as_percent_of_their_mean_size": 117.1}, "CCSD(T) on a cluster against r²SCAN+rVV10": {"on_each_member's_sign": {"agree": 5, "disagree": 0}, "on_each_pair's_order": {"agree": 10, "disagree": 0}, "mean_difference": 0.354, "mean_absolute_difference_as_percent_of_the_mean_size": 13.3, "mean_absolute_difference_in_changes_between_members_as_percent_of_their_mean_size": 13.4}, "ωB97M-V on a cluster against r²SCAN+rVV10": {"on_each_member's_sign": {"agree": 5, "disagree": 0}, "on_each_pair's_order": {"agree": 10, "disagree": 0}, "mean_difference": 0.228, "mean_absolute_difference_as_percent_of_the_mean_size": 8.6, "mean_absolute_difference_in_changes_between_members_as_percent_of_their_mean_size": 25.3}}}, {"quantity": "the largest rise on the whole way from the reactants to the products, any desorption included, in eV", "methods_and_checks": [{"for": ["amorphous SiO₂ with 4.1 F per nm²; site 1; (*O)SiF₃; bond to *O (a back bond)", "amorphous SiO₂ with 4.1 OH per nm²; site 1; (*O)SiF₃; bond to *O (a back bond)", "α-cristobalite SiO₂(101) with 4.9 single silanols per nm²; site 1; (*O)SiF₃; bond to *O (a back bond)", "β-Si₃N₄(0001) with 6.0 F and 6.0 NH per nm²; site 1; (*N)SiF₃; bond to *N (a back bond)", "β-Si₃N₄(0001) with 6.0 NH₂ and 6.0 NH per nm²; site 1; (*N)SiF₃; bond to *N (a back bond)"], "about": "Plane-wave PAW DFT on slabs in VASP 6.6.1, with no zero-point terms. A learned potential proposed the structures, r²SCAN+rVV10 converged them, and any other method is a single point on those. Where 17 saddles from the same search were set against experiments, mostly for small molecules on silicon and metals, r²SCAN+rVV10's energy from the gas was off by 0.38 eV on average (70% of their mean size), and too low in 16. Against seven measured activation energies of eliminations from silanes, halodisilanes and germanes in the gas, r²SCAN+rVV10 with zero-point terms was off by 0.18 eV on average (8%), and missed our mark on the changes between like reactions (0.28 eV off, or about 100% of their mean size). On those molecules ωB97M-V (7%) and CCSD(T) (5%) met our marks. The highest step of one atom's removal didn't predict the measured activation energies of eight whole etches of Si and SiO₂, and missed our mark. Three of those, all by halogens or their atoms, had a stage for which no path to a stable product was found, and the other five were off by 0.8 eV on average (about 80%). These checks, and any counts of repeated searches, are from calculations in our DFT code, another code. The quickest 26 of 28 steps that were searched afresh in both codes had the same sort of outcome, though in one a search found only a part of the path. Their r²SCAN+rVV10 barriers and other energies differed by a mean 0.018 eV (under 2%), and by at most 0.05 eV but for two reaction energies (0.13 and 0.28 eV), whose searches probably found different products. The other 2 weren't compared. RPBE has no dispersion term, so can put a state that dispersion binds, as it does a large adsorbed molecule, far too high. The methods' agreement is therefore also counted without it. A value “on a cluster” is a hybrid's on the slab, corrected to the named method on a cluster that is cut from it, and so isn't independent of that hybrid's."}, {"for": ["amorphous Si₃N₄ with 4.3 F and 4.3 NH per nm²; site 1; (*N)SiF₃; bond to *N (a back bond)"], "about": "Plane-wave PAW DFT on slabs in VASP 6.6.1, with no zero-point terms. A learned potential proposed the structures, r²SCAN+rVV10 converged them, and any other method is a single point on those. Where 17 saddles from the same search were set against experiments, mostly for small molecules on silicon and metals, r²SCAN+rVV10's energy from the gas was off by 0.38 eV on average (70% of their mean size), and too low in 16. Against seven measured activation energies of eliminations from silanes, halodisilanes and germanes in the gas, r²SCAN+rVV10 with zero-point terms was off by 0.18 eV on average (8%), and missed our mark on the changes between like reactions (0.28 eV off, or about 100% of their mean size). On those molecules ωB97M-V (7%) and CCSD(T) (5%) met our marks. The highest step of one atom's removal didn't predict the measured activation energies of eight whole etches of Si and SiO₂, and missed our mark. Three of those, all by halogens or their atoms, had a stage for which no path to a stable product was found, and the other five were off by 0.8 eV on average (about 80%). These checks, and any counts of repeated searches, are from calculations in our DFT code, another code. The quickest 26 of 28 steps that were searched afresh in both codes had the same sort of outcome, though in one a search found only a part of the path. Their r²SCAN+rVV10 barriers and other energies differed by a mean 0.018 eV (under 2%), and by at most 0.05 eV but for two reaction energies (0.13 and 0.28 eV), whose searches probably found different products. The other 2 weren't compared. RPBE has no dispersion term, so can put a state that dispersion binds, as it does a large adsorbed molecule, far too high. The methods' agreement is therefore also counted without it."}], "members": [{"member": "amorphous SiO₂ with 4.1 F per nm²; site 1; (*O)SiF₃; bond to *O (a back bond)", "note": "Its own record lists a doubt.", "r²SCAN+rVV10": 2.69, "CCSD(T) on a cluster": 3.1, "HSE06-D3(BJ)": 3.05, "rev-vdW-DF2": 2.74, "RPBE": 3.6, "ωB97M-V on a cluster": 2.92}, {"member": "amorphous SiO₂ with 4.1 OH per nm²; site 1; (*O)SiF₃; bond to *O (a back bond)", "note": "Its own record lists a doubt.", "r²SCAN+rVV10": 2.19, "CCSD(T) on a cluster": 2.46, "HSE06-D3(BJ)": 2.39, "rev-vdW-DF2": 2.08, "RPBE": 2.42, "ωB97M-V on a cluster": 2.3}, {"member": "amorphous Si₃N₄ with 4.3 F and 4.3 NH per nm²; site 1; (*N)SiF₃; bond to *N (a back bond)", "note": "Its own record lists a doubt.", "r²SCAN+rVV10": 2.67, "HSE06-D3(BJ)": 2.97, "rev-vdW-DF2": 2.58, "RPBE": 2.96}, {"member": "α-cristobalite SiO₂(101) with 4.9 single silanols per nm²; site 1; (*O)SiF₃; bond to *O (a back bond)", "note": "Its own record lists a doubt. Its path starts after some of the surface's atoms have changed their bonds, whose barrier wasn't calculated.", "r²SCAN+rVV10": 2.48, "CCSD(T) on a cluster": 2.85, "HSE06-D3(BJ)": 2.82, "rev-vdW-DF2": 2.49, "RPBE": 3.44, "ωB97M-V on a cluster": 2.66}, {"member": "β-Si₃N₄(0001) with 6.0 F and 6.0 NH per nm²; site 1; (*N)SiF₃; bond to *N (a back bond)", "note": "Its own record lists a doubt.", "r²SCAN+rVV10": 3.11, "CCSD(T) on a cluster": 3.47, "HSE06-D3(BJ)": 3.44, "rev-vdW-DF2": 2.95, "RPBE": 3.31, "ωB97M-V on a cluster": 3.4}, {"member": "β-Si₃N₄(0001) with 6.0 NH₂ and 6.0 NH per nm²; site 1; (*N)SiF₃; bond to *N (a back bond)", "note": "Its own record lists a doubt. It counts from a form of the surface 0.13 eV below the prepared one.", "r²SCAN+rVV10": 2.81, "CCSD(T) on a cluster": 3.17, "HSE06-D3(BJ)": 3.18, "rev-vdW-DF2": 2.67, "RPBE": 3.22, "ωB97M-V on a cluster": 3.14}], "agreement": {"margin": 0.03, "all methods but CCSD(T) on a cluster and RPBE and ωB97M-V on a cluster": {"on_each_member's_sign": {"agree": 6, "disagree": 0}, "on_each_pair's_order": {"agree": 13, "disagree": 1, "too_close_to_tell": 1}}, "all methods": {"on_each_member's_sign": {"agree": 6, "disagree": 0}, "on_each_pair's_order": {"agree": 9, "disagree": 5, "too_close_to_tell": 1}}, "HSE06-D3(BJ) against r²SCAN+rVV10": {"on_each_member's_sign": {"agree": 6, "disagree": 0}, "on_each_pair's_order": {"agree": 14, "disagree": 0, "too_close_to_tell": 1}, "mean_difference": 0.317, "mean_absolute_difference_as_percent_of_the_mean_size": 11.9, "mean_absolute_difference_in_changes_between_members_as_percent_of_their_mean_size": 18.5}, "rev-vdW-DF2 against r²SCAN+rVV10": {"on_each_member's_sign": {"agree": 6, "disagree": 0}, "on_each_pair's_order": {"agree": 13, "disagree": 1, "too_close_to_tell": 1}, "mean_difference": -0.0733, "mean_absolute_difference_as_percent_of_the_mean_size": 3.5, "mean_absolute_difference_in_changes_between_members_as_percent_of_their_mean_size": 27.1}, "RPBE against r²SCAN+rVV10": {"on_each_member's_sign": {"agree": 6, "disagree": 0}, "on_each_pair's_order": {"agree": 9, "disagree": 5, "too_close_to_tell": 1}, "mean_difference": 0.5, "mean_absolute_difference_as_percent_of_the_mean_size": 18.8, "mean_absolute_difference_in_changes_between_members_as_percent_of_their_mean_size": 106.2}, "CCSD(T) on a cluster against r²SCAN+rVV10": {"on_each_member's_sign": {"agree": 5, "disagree": 0}, "on_each_pair's_order": {"agree": 10, "disagree": 0}, "mean_difference": 0.354, "mean_absolute_difference_as_percent_of_the_mean_size": 13.3, "mean_absolute_difference_in_changes_between_members_as_percent_of_their_mean_size": 13.4}, "ωB97M-V on a cluster against r²SCAN+rVV10": {"on_each_member's_sign": {"agree": 5, "disagree": 0}, "on_each_pair's_order": {"agree": 10, "disagree": 0}, "mean_difference": 0.228, "mean_absolute_difference_as_percent_of_the_mean_size": 8.6, "mean_absolute_difference_in_changes_between_members_as_percent_of_their_mean_size": 25.3}}}, {"quantity": "the saddle's energy from the gas, in eV", "methods_and_checks": [{"for": ["amorphous SiO₂ with 4.1 F per nm²; site 1; (*O)SiF₃; bond to *O (a back bond)", "amorphous SiO₂ with 4.1 OH per nm²; site 1; (*O)SiF₃; bond to *O (a back bond)", "α-cristobalite SiO₂(101) with 4.9 single silanols per nm²; site 1; (*O)SiF₃; bond to *O (a back bond)", "β-Si₃N₄(0001) with 6.0 F and 6.0 NH per nm²; site 1; (*N)SiF₃; bond to *N (a back bond)", "β-Si₃N₄(0001) with 6.0 NH₂ and 6.0 NH per nm²; site 1; (*N)SiF₃; bond to *N (a back bond)"], "about": "Plane-wave PAW DFT on slabs in VASP 6.6.1, with no zero-point terms. A learned potential proposed the structures, r²SCAN+rVV10 converged them, and any other method is a single point on those. Where 17 saddles from the same search were set against experiments, mostly for small molecules on silicon and metals, r²SCAN+rVV10's energy from the gas was off by 0.38 eV on average (70% of their mean size), and too low in 16. Against seven measured activation energies of eliminations from silanes, halodisilanes and germanes in the gas, r²SCAN+rVV10 with zero-point terms was off by 0.18 eV on average (8%), and missed our mark on the changes between like reactions (0.28 eV off, or about 100% of their mean size). On those molecules ωB97M-V (7%) and CCSD(T) (5%) met our marks. The highest step of one atom's removal didn't predict the measured activation energies of eight whole etches of Si and SiO₂, and missed our mark. Three of those, all by halogens or their atoms, had a stage for which no path to a stable product was found, and the other five were off by 0.8 eV on average (about 80%). These checks, and any counts of repeated searches, are from calculations in our DFT code, another code. The quickest 26 of 28 steps that were searched afresh in both codes had the same sort of outcome, though in one a search found only a part of the path. Their r²SCAN+rVV10 barriers and other energies differed by a mean 0.018 eV (under 2%), and by at most 0.05 eV but for two reaction energies (0.13 and 0.28 eV), whose searches probably found different products. The other 2 weren't compared. RPBE has no dispersion term, so can put a state that dispersion binds, as it does a large adsorbed molecule, far too high. The methods' agreement is therefore also counted without it. A value “on a cluster” is a hybrid's on the slab, corrected to the named method on a cluster that is cut from it, and so isn't independent of that hybrid's."}, {"for": ["amorphous Si₃N₄ with 4.3 F and 4.3 NH per nm²; site 1; (*N)SiF₃; bond to *N (a back bond)"], "about": "Plane-wave PAW DFT on slabs in VASP 6.6.1, with no zero-point terms. A learned potential proposed the structures, r²SCAN+rVV10 converged them, and any other method is a single point on those. Where 17 saddles from the same search were set against experiments, mostly for small molecules on silicon and metals, r²SCAN+rVV10's energy from the gas was off by 0.38 eV on average (70% of their mean size), and too low in 16. Against seven measured activation energies of eliminations from silanes, halodisilanes and germanes in the gas, r²SCAN+rVV10 with zero-point terms was off by 0.18 eV on average (8%), and missed our mark on the changes between like reactions (0.28 eV off, or about 100% of their mean size). On those molecules ωB97M-V (7%) and CCSD(T) (5%) met our marks. The highest step of one atom's removal didn't predict the measured activation energies of eight whole etches of Si and SiO₂, and missed our mark. Three of those, all by halogens or their atoms, had a stage for which no path to a stable product was found, and the other five were off by 0.8 eV on average (about 80%). These checks, and any counts of repeated searches, are from calculations in our DFT code, another code. The quickest 26 of 28 steps that were searched afresh in both codes had the same sort of outcome, though in one a search found only a part of the path. Their r²SCAN+rVV10 barriers and other energies differed by a mean 0.018 eV (under 2%), and by at most 0.05 eV but for two reaction energies (0.13 and 0.28 eV), whose searches probably found different products. The other 2 weren't compared. RPBE has no dispersion term, so can put a state that dispersion binds, as it does a large adsorbed molecule, far too high. The methods' agreement is therefore also counted without it."}], "members": [{"member": "amorphous SiO₂ with 4.1 F per nm²; site 1; (*O)SiF₃; bond to *O (a back bond)", "note": "Its own record lists a doubt.", "r²SCAN+rVV10": 2.34, "CCSD(T) on a cluster": 2.76, "HSE06-D3(BJ)": 2.71, "rev-vdW-DF2": 2.39, "RPBE": 3.45, "ωB97M-V on a cluster": 2.58}, {"member": "amorphous SiO₂ with 4.1 OH per nm²; site 1; (*O)SiF₃; bond to *O (a back bond)", "note": "Its own record lists a doubt.", "r²SCAN+rVV10": 1.79, "CCSD(T) on a cluster": 2.12, "HSE06-D3(BJ)": 2.06, "rev-vdW-DF2": 1.75, "RPBE": 2.42, "ωB97M-V on a cluster": 1.95}, {"member": "amorphous Si₃N₄ with 4.3 F and 4.3 NH per nm²; site 1; (*N)SiF₃; bond to *N (a back bond)", "note": "Its own record lists a doubt.", "r²SCAN+rVV10": 2.23, "HSE06-D3(BJ)": 2.59, "rev-vdW-DF2": 2.17, "RPBE": 2.97}, {"member": "α-cristobalite SiO₂(101) with 4.9 single silanols per nm²; site 1; (*O)SiF₃; bond to *O (a back bond)", "note": "Its own record lists a doubt. Its path starts after some of the surface's atoms have changed their bonds, whose barrier wasn't calculated.", "r²SCAN+rVV10": 2.07, "CCSD(T) on a cluster": 2.51, "HSE06-D3(BJ)": 2.49, "rev-vdW-DF2": 2.15, "RPBE": 3.44, "ωB97M-V on a cluster": 2.31}, {"member": "β-Si₃N₄(0001) with 6.0 F and 6.0 NH per nm²; site 1; (*N)SiF₃; bond to *N (a back bond)", "note": "Its own record lists a doubt.", "r²SCAN+rVV10": 2.67, "CCSD(T) on a cluster": 3.11, "HSE06-D3(BJ)": 3.09, "rev-vdW-DF2": 2.57, "RPBE": 3.31, "ωB97M-V on a cluster": 3.04}, {"member": "β-Si₃N₄(0001) with 6.0 NH₂ and 6.0 NH per nm²; site 1; (*N)SiF₃; bond to *N (a back bond)", "note": "Its own record lists a doubt. It counts from a form of the surface 0.13 eV below the prepared one.", "r²SCAN+rVV10": 2.49, "CCSD(T) on a cluster": 2.9, "HSE06-D3(BJ)": 2.92, "rev-vdW-DF2": 2.4, "RPBE": 3.22, "ωB97M-V on a cluster": 2.86}], "agreement": {"margin": 0.03, "all methods but CCSD(T) on a cluster and RPBE and ωB97M-V on a cluster": {"on_each_member's_sign": {"agree": 6, "disagree": 0}, "on_each_pair's_order": {"agree": 13, "disagree": 0, "too_close_to_tell": 2}}, "all methods": {"on_each_member's_sign": {"agree": 6, "disagree": 0}, "on_each_pair's_order": {"agree": 9, "disagree": 5, "too_close_to_tell": 1}}, "HSE06-D3(BJ) against r²SCAN+rVV10": {"on_each_member's_sign": {"agree": 6, "disagree": 0}, "on_each_pair's_order": {"agree": 15, "disagree": 0}, "mean_difference": 0.378, "mean_absolute_difference_as_percent_of_the_mean_size": 16.7, "mean_absolute_difference_in_changes_between_members_as_percent_of_their_mean_size": 17.9}, "rev-vdW-DF2 against r²SCAN+rVV10": {"on_each_member's_sign": {"agree": 6, "disagree": 0}, "on_each_pair's_order": {"agree": 13, "disagree": 0, "too_close_to_tell": 2}, "mean_difference": -0.0267, "mean_absolute_difference_as_percent_of_the_mean_size": 3.1, "mean_absolute_difference_in_changes_between_members_as_percent_of_their_mean_size": 23.2}, "RPBE against r²SCAN+rVV10": {"on_each_member's_sign": {"agree": 6, "disagree": 0}, "on_each_pair's_order": {"agree": 9, "disagree": 5, "too_close_to_tell": 1}, "mean_difference": 0.87, "mean_absolute_difference_as_percent_of_the_mean_size": 38.4, "mean_absolute_difference_in_changes_between_members_as_percent_of_their_mean_size": 88.7}, "CCSD(T) on a cluster against r²SCAN+rVV10": {"on_each_member's_sign": {"agree": 5, "disagree": 0}, "on_each_pair's_order": {"agree": 10, "disagree": 0}, "mean_difference": 0.408, "mean_absolute_difference_as_percent_of_the_mean_size": 18.0, "mean_absolute_difference_in_changes_between_members_as_percent_of_their_mean_size": 11.5}, "ωB97M-V on a cluster against r²SCAN+rVV10": {"on_each_member's_sign": {"agree": 5, "disagree": 0}, "on_each_pair's_order": {"agree": 10, "disagree": 0}, "mean_difference": 0.276, "mean_absolute_difference_as_percent_of_the_mean_size": 12.1, "mean_absolute_difference_in_changes_between_members_as_percent_of_their_mean_size": 25.2}}}, {"quantity": "the adsorption energy, in eV", "methods_and_checks": [{"for": ["amorphous SiO₂ with 4.1 F per nm²; site 1; (*O)SiF₃; bond to *O (a back bond)", "amorphous SiO₂ with 4.1 OH per nm²; site 1; (*O)SiF₃; bond to *O (a back bond)", "α-cristobalite SiO₂(101) with 4.9 single silanols per nm²; site 1; (*O)SiF₃; bond to *O (a back bond)", "β-Si₃N₄(0001) with 6.0 F and 6.0 NH per nm²; site 1; (*N)SiF₃; bond to *N (a back bond)", "β-Si₃N₄(0001) with 6.0 NH₂ and 6.0 NH per nm²; site 1; (*N)SiF₃; bond to *N (a back bond)"], "about": "Plane-wave PAW DFT on slabs in VASP 6.6.1, with no zero-point terms. A learned potential proposed the structures, r²SCAN+rVV10 converged them, and any other method is a single point on those. Where 17 saddles from the same search were set against experiments, mostly for small molecules on silicon and metals, r²SCAN+rVV10's energy from the gas was off by 0.38 eV on average (70% of their mean size), and too low in 16. Against seven measured activation energies of eliminations from silanes, halodisilanes and germanes in the gas, r²SCAN+rVV10 with zero-point terms was off by 0.18 eV on average (8%), and missed our mark on the changes between like reactions (0.28 eV off, or about 100% of their mean size). On those molecules ωB97M-V (7%) and CCSD(T) (5%) met our marks. The highest step of one atom's removal didn't predict the measured activation energies of eight whole etches of Si and SiO₂, and missed our mark. Three of those, all by halogens or their atoms, had a stage for which no path to a stable product was found, and the other five were off by 0.8 eV on average (about 80%). These checks, and any counts of repeated searches, are from calculations in our DFT code, another code. The quickest 26 of 28 steps that were searched afresh in both codes had the same sort of outcome, though in one a search found only a part of the path. Their r²SCAN+rVV10 barriers and other energies differed by a mean 0.018 eV (under 2%), and by at most 0.05 eV but for two reaction energies (0.13 and 0.28 eV), whose searches probably found different products. The other 2 weren't compared. RPBE has no dispersion term, so can put a state that dispersion binds, as it does a large adsorbed molecule, far too high. The methods' agreement is therefore also counted without it. A value “on a cluster” is a hybrid's on the slab, corrected to the named method on a cluster that is cut from it, and so isn't independent of that hybrid's."}, {"for": ["amorphous Si₃N₄ with 4.3 F and 4.3 NH per nm²; site 1; (*N)SiF₃; bond to *N (a back bond)"], "about": "Plane-wave PAW DFT on slabs in VASP 6.6.1, with no zero-point terms. A learned potential proposed the structures, r²SCAN+rVV10 converged them, and any other method is a single point on those. Where 17 saddles from the same search were set against experiments, mostly for small molecules on silicon and metals, r²SCAN+rVV10's energy from the gas was off by 0.38 eV on average (70% of their mean size), and too low in 16. Against seven measured activation energies of eliminations from silanes, halodisilanes and germanes in the gas, r²SCAN+rVV10 with zero-point terms was off by 0.18 eV on average (8%), and missed our mark on the changes between like reactions (0.28 eV off, or about 100% of their mean size). On those molecules ωB97M-V (7%) and CCSD(T) (5%) met our marks. The highest step of one atom's removal didn't predict the measured activation energies of eight whole etches of Si and SiO₂, and missed our mark. Three of those, all by halogens or their atoms, had a stage for which no path to a stable product was found, and the other five were off by 0.8 eV on average (about 80%). These checks, and any counts of repeated searches, are from calculations in our DFT code, another code. The quickest 26 of 28 steps that were searched afresh in both codes had the same sort of outcome, though in one a search found only a part of the path. Their r²SCAN+rVV10 barriers and other energies differed by a mean 0.018 eV (under 2%), and by at most 0.05 eV but for two reaction energies (0.13 and 0.28 eV), whose searches probably found different products. The other 2 weren't compared. RPBE has no dispersion term, so can put a state that dispersion binds, as it does a large adsorbed molecule, far too high. The methods' agreement is therefore also counted without it."}], "members": [{"member": "amorphous SiO₂ with 4.1 F per nm²; site 1; (*O)SiF₃; bond to *O (a back bond)", "note": "Its own record lists a doubt.", "r²SCAN+rVV10": -0.35, "CCSD(T) on a cluster": -0.34, "HSE06-D3(BJ)": -0.34, "rev-vdW-DF2": -0.35, "RPBE": -0.16, "ωB97M-V on a cluster": -0.34}, {"member": "amorphous SiO₂ with 4.1 OH per nm²; site 1; (*O)SiF₃; bond to *O (a back bond)", "note": "Its own record lists a doubt.", "r²SCAN+rVV10": -0.41, "CCSD(T) on a cluster": -0.34, "HSE06-D3(BJ)": -0.33, "rev-vdW-DF2": -0.33, "RPBE": 0.1, "ωB97M-V on a cluster": -0.36}, {"member": "amorphous Si₃N₄ with 4.3 F and 4.3 NH per nm²; site 1; (*N)SiF₃; bond to *N (a back bond)", "note": "Its own record lists a doubt.", "r²SCAN+rVV10": -0.44, "HSE06-D3(BJ)": -0.38, "rev-vdW-DF2": -0.41, "RPBE": 0.01}, {"member": "α-cristobalite SiO₂(101) with 4.9 single silanols per nm²; site 1; (*O)SiF₃; bond to *O (a back bond)", "note": "Its own record lists a doubt. Its path starts after some of the surface's atoms have changed their bonds, whose barrier wasn't calculated.", "r²SCAN+rVV10": -0.41, "CCSD(T) on a cluster": -0.34, "HSE06-D3(BJ)": -0.33, "rev-vdW-DF2": -0.34, "RPBE": -0.01, "ωB97M-V on a cluster": -0.35}, {"member": "β-Si₃N₄(0001) with 6.0 F and 6.0 NH per nm²; site 1; (*N)SiF₃; bond to *N (a back bond)", "note": "Its own record lists a doubt.", "r²SCAN+rVV10": -0.45, "CCSD(T) on a cluster": -0.35, "HSE06-D3(BJ)": -0.35, "rev-vdW-DF2": -0.38, "RPBE": 0.06, "ωB97M-V on a cluster": -0.36}, {"member": "β-Si₃N₄(0001) with 6.0 NH₂ and 6.0 NH per nm²; site 1; (*N)SiF₃; bond to *N (a back bond)", "note": "Its own record lists a doubt. It counts from a form of the surface 0.13 eV below the prepared one.", "r²SCAN+rVV10": -0.32, "CCSD(T) on a cluster": -0.27, "HSE06-D3(BJ)": -0.27, "rev-vdW-DF2": -0.27, "RPBE": 0.03, "ωB97M-V on a cluster": -0.28}], "agreement": {"margin": 0.03, "all methods but CCSD(T) on a cluster and RPBE and ωB97M-V on a cluster": {"on_each_member's_sign": {"agree": 6, "disagree": 0}, "on_each_pair's_order": {"agree": 5, "disagree": 0, "too_close_to_tell": 10}}, "all methods": {"on_each_member's_sign": {"agree": 1, "disagree": 2, "too_close_to_tell": 3}, "on_each_pair's_order": {"agree": 1, "disagree": 6, "too_close_to_tell": 8}}, "HSE06-D3(BJ) against r²SCAN+rVV10": {"on_each_member's_sign": {"agree": 6, "disagree": 0}, "on_each_pair's_order": {"agree": 5, "disagree": 0, "too_close_to_tell": 10}, "mean_difference": 0.0633, "mean_absolute_difference_as_percent_of_the_mean_size": 16.0, "mean_absolute_difference_in_changes_between_members_as_percent_of_their_mean_size": 60.9}, "rev-vdW-DF2 against r²SCAN+rVV10": {"on_each_member's_sign": {"agree": 6, "disagree": 0}, "on_each_pair's_order": {"agree": 7, "disagree": 0, "too_close_to_tell": 8}, "mean_difference": 0.05, "mean_absolute_difference_as_percent_of_the_mean_size": 12.6, "mean_absolute_difference_in_changes_between_members_as_percent_of_their_mean_size": 58.7}, "RPBE against r²SCAN+rVV10": {"on_each_member's_sign": {"agree": 1, "disagree": 2, "too_close_to_tell": 3}, "on_each_pair's_order": {"agree": 2, "disagree": 6, "too_close_to_tell": 7}, "mean_difference": 0.402, "mean_absolute_difference_as_percent_of_the_mean_size": 101.3, "mean_absolute_difference_in_changes_between_members_as_percent_of_their_mean_size": 231.5}, "CCSD(T) on a cluster against r²SCAN+rVV10": {"on_each_member's_sign": {"agree": 5, "disagree": 0}, "on_each_pair's_order": {"agree": 3, "disagree": 0, "too_close_to_tell": 7}, "mean_difference": 0.06, "mean_absolute_difference_as_percent_of_the_mean_size": 15.5, "mean_absolute_difference_in_changes_between_members_as_percent_of_their_mean_size": 62.5}, "ωB97M-V on a cluster against r²SCAN+rVV10": {"on_each_member's_sign": {"agree": 5, "disagree": 0}, "on_each_pair's_order": {"agree": 3, "disagree": 0, "too_close_to_tell": 7}, "mean_difference": 0.05, "mean_absolute_difference_as_percent_of_the_mean_size": 12.9, "mean_absolute_difference_in_changes_between_members_as_percent_of_their_mean_size": 56.3}}}, {"quantity": "the reaction energy, in eV", "methods_and_checks": [{"for": ["amorphous SiO₂ with 4.1 F per nm²; site 1; (*O)SiF₃; bond to *O (a back bond)", "amorphous SiO₂ with 4.1 OH per nm²; site 1; (*O)SiF₃; bond to *O (a back bond)", "α-cristobalite SiO₂(101) with 4.9 single silanols per nm²; site 1; (*O)SiF₃; bond to *O (a back bond)", "β-Si₃N₄(0001) with 6.0 F and 6.0 NH per nm²; site 1; (*N)SiF₃; bond to *N (a back bond)", "β-Si₃N₄(0001) with 6.0 NH₂ and 6.0 NH per nm²; site 1; (*N)SiF₃; bond to *N (a back bond)"], "about": "Plane-wave PAW DFT on slabs in VASP 6.6.1, with no zero-point terms. A learned potential proposed the structures, r²SCAN+rVV10 converged them, and any other method is a single point on those. Where 17 saddles from the same search were set against experiments, mostly for small molecules on silicon and metals, r²SCAN+rVV10's energy from the gas was off by 0.38 eV on average (70% of their mean size), and too low in 16. Against seven measured activation energies of eliminations from silanes, halodisilanes and germanes in the gas, r²SCAN+rVV10 with zero-point terms was off by 0.18 eV on average (8%), and missed our mark on the changes between like reactions (0.28 eV off, or about 100% of their mean size). On those molecules ωB97M-V (7%) and CCSD(T) (5%) met our marks. The highest step of one atom's removal didn't predict the measured activation energies of eight whole etches of Si and SiO₂, and missed our mark. Three of those, all by halogens or their atoms, had a stage for which no path to a stable product was found, and the other five were off by 0.8 eV on average (about 80%). These checks, and any counts of repeated searches, are from calculations in our DFT code, another code. The quickest 26 of 28 steps that were searched afresh in both codes had the same sort of outcome, though in one a search found only a part of the path. Their r²SCAN+rVV10 barriers and other energies differed by a mean 0.018 eV (under 2%), and by at most 0.05 eV but for two reaction energies (0.13 and 0.28 eV), whose searches probably found different products. The other 2 weren't compared. RPBE has no dispersion term, so can put a state that dispersion binds, as it does a large adsorbed molecule, far too high. The methods' agreement is therefore also counted without it. A value “on a cluster” is a hybrid's on the slab, corrected to the named method on a cluster that is cut from it, and so isn't independent of that hybrid's."}, {"for": ["amorphous Si₃N₄ with 4.3 F and 4.3 NH per nm²; site 1; (*N)SiF₃; bond to *N (a back bond)"], "about": "Plane-wave PAW DFT on slabs in VASP 6.6.1, with no zero-point terms. A learned potential proposed the structures, r²SCAN+rVV10 converged them, and any other method is a single point on those. Where 17 saddles from the same search were set against experiments, mostly for small molecules on silicon and metals, r²SCAN+rVV10's energy from the gas was off by 0.38 eV on average (70% of their mean size), and too low in 16. Against seven measured activation energies of eliminations from silanes, halodisilanes and germanes in the gas, r²SCAN+rVV10 with zero-point terms was off by 0.18 eV on average (8%), and missed our mark on the changes between like reactions (0.28 eV off, or about 100% of their mean size). On those molecules ωB97M-V (7%) and CCSD(T) (5%) met our marks. The highest step of one atom's removal didn't predict the measured activation energies of eight whole etches of Si and SiO₂, and missed our mark. Three of those, all by halogens or their atoms, had a stage for which no path to a stable product was found, and the other five were off by 0.8 eV on average (about 80%). These checks, and any counts of repeated searches, are from calculations in our DFT code, another code. The quickest 26 of 28 steps that were searched afresh in both codes had the same sort of outcome, though in one a search found only a part of the path. Their r²SCAN+rVV10 barriers and other energies differed by a mean 0.018 eV (under 2%), and by at most 0.05 eV but for two reaction energies (0.13 and 0.28 eV), whose searches probably found different products. The other 2 weren't compared. RPBE has no dispersion term, so can put a state that dispersion binds, as it does a large adsorbed molecule, far too high. The methods' agreement is therefore also counted without it."}], "members": [{"member": "amorphous SiO₂ with 4.1 F per nm²; site 1; (*O)SiF₃; bond to *O (a back bond)", "note": "Its own record lists a doubt.", "r²SCAN+rVV10": -0.05, "CCSD(T) on a cluster": -0.06, "HSE06-D3(BJ)": -0.01, "rev-vdW-DF2": -0.13, "RPBE": -0.34, "ωB97M-V on a cluster": -0.02}, {"member": "amorphous SiO₂ with 4.1 OH per nm²; site 1; (*O)SiF₃; bond to *O (a back bond)", "note": "Its own record lists a doubt. It's to the lowest product found. The path's own is +0.12 eV in r²SCAN+rVV10.", "r²SCAN+rVV10": -0.08, "HSE06-D3(BJ)": -0.07, "rev-vdW-DF2": -0.15, "RPBE": -0.27}, {"member": "amorphous Si₃N₄ with 4.3 F and 4.3 NH per nm²; site 1; (*N)SiF₃; bond to *N (a back bond)", "note": "Its own record lists a doubt.", "r²SCAN+rVV10": -0.63, "HSE06-D3(BJ)": -0.56, "rev-vdW-DF2": -0.67, "RPBE": -0.83}, {"member": "α-cristobalite SiO₂(101) with 4.9 single silanols per nm²; site 1; (*O)SiF₃; bond to *O (a back bond)", "note": "Its own record lists a doubt. Its path starts after some of the surface's atoms have changed their bonds, whose barrier wasn't calculated.", "r²SCAN+rVV10": -0.19, "CCSD(T) on a cluster": -0.17, "HSE06-D3(BJ)": -0.13, "rev-vdW-DF2": -0.25, "RPBE": -0.4, "ωB97M-V on a cluster": -0.13}, {"member": "β-Si₃N₄(0001) with 6.0 F and 6.0 NH per nm²; site 1; (*N)SiF₃; bond to *N (a back bond)", "note": "Its own record lists a doubt.", "r²SCAN+rVV10": -0.73, "CCSD(T) on a cluster": -0.81, "HSE06-D3(BJ)": -0.7, "rev-vdW-DF2": -0.79, "RPBE": -1.02, "ωB97M-V on a cluster": -0.71}, {"member": "β-Si₃N₄(0001) with 6.0 NH₂ and 6.0 NH per nm²; site 1; (*N)SiF₃; bond to *N (a back bond)", "note": "Its own record lists a doubt. It counts from a form of the surface 0.13 eV below the prepared one. It's to the lowest product found. The path's own is -0.37 eV in r²SCAN+rVV10.", "r²SCAN+rVV10": -0.45, "HSE06-D3(BJ)": -0.39, "rev-vdW-DF2": -0.44, "RPBE": -0.61}], "agreement": {"margin": 0.03, "all methods but CCSD(T) on a cluster and RPBE and ωB97M-V on a cluster": {"on_each_member's_sign": {"agree": 5, "disagree": 0, "too_close_to_tell": 1}, "on_each_pair's_order": {"agree": 14, "disagree": 0, "too_close_to_tell": 1}}, "all methods": {"on_each_member's_sign": {"agree": 5, "disagree": 0, "too_close_to_tell": 1}, "on_each_pair's_order": {"agree": 14, "disagree": 1}}, "HSE06-D3(BJ) against r²SCAN+rVV10": {"on_each_member's_sign": {"agree": 5, "disagree": 0, "too_close_to_tell": 1}, "on_each_pair's_order": {"agree": 14, "disagree": 0, "too_close_to_tell": 1}, "mean_difference": 0.045, "mean_absolute_difference_as_percent_of_the_mean_size": 12.7, "mean_absolute_difference_in_changes_between_members_as_percent_of_their_mean_size": 7.7}, "rev-vdW-DF2 against r²SCAN+rVV10": {"on_each_member's_sign": {"agree": 6, "disagree": 0}, "on_each_pair's_order": {"agree": 14, "disagree": 0, "too_close_to_tell": 1}, "mean_difference": -0.05, "mean_absolute_difference_as_percent_of_the_mean_size": 15.0, "mean_absolute_difference_in_changes_between_members_as_percent_of_their_mean_size": 10.2}, "RPBE against r²SCAN+rVV10": {"on_each_member's_sign": {"agree": 6, "disagree": 0}, "on_each_pair's_order": {"agree": 14, "disagree": 0, "too_close_to_tell": 1}, "mean_difference": -0.223, "mean_absolute_difference_as_percent_of_the_mean_size": 62.9, "mean_absolute_difference_in_changes_between_members_as_percent_of_their_mean_size": 18.1}, "CCSD(T) on a cluster against r²SCAN+rVV10": {"on_each_member's_sign": {"agree": 3, "disagree": 0}, "on_each_pair's_order": {"agree": 3, "disagree": 0}, "mean_difference": -0.0233, "mean_absolute_difference_as_percent_of_the_mean_size": 11.3, "mean_absolute_difference_in_changes_between_members_as_percent_of_their_mean_size": 14.7}, "ωB97M-V on a cluster against r²SCAN+rVV10": {"on_each_member's_sign": {"agree": 2, "disagree": 0, "too_close_to_tell": 1}, "on_each_pair's_order": {"agree": 3, "disagree": 0}, "mean_difference": 0.0367, "mean_absolute_difference_as_percent_of_the_mean_size": 11.3, "mean_absolute_difference_in_changes_between_members_as_percent_of_their_mean_size": 5.9}}}]}